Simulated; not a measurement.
{"material": "amorphous Al₅₄Hf₃₂Ta₁₄ oxide", "nominal_atomic_percent": {"Al": 19.29, "Hf": 11.43, "O": 64.29, "Ta": 5.0}, "how_its_cells_were_made": "The learned potential PET-MAD-S 1.6 cooled 6 melts of about 99 atoms (starting temperature 4000 to 4400 K) at 89 to 96 K/ps, with its pressure corrected to DFT's, to 45% of their starting temperature, and then to 300 K in a few ps. VASP, in r²SCAN+rVV10 without spin, then relaxed each glass's atoms and volume at 0 K. Springs kept the hot anions from pairing. So fast a quench leaves more disorder than a real glass has, and the composition may really crystallise or unmix.", "cell": "Number 3 of 6. One cell's values scatter about the glass's.", "atoms_in_the_cell": {"Al": 19, "Hf": 12, "O": 65, "Ta": 5}, "structure": {"method": "A learned potential's quench, last relaxed in r²SCAN+rVV10 by our DFT code.", "cubic_cell_side_angstrom": 10.502, "positions_angstrom": {"Al": [[5.9, 3.47, 4.73], [2.84, 8.31, 1.66], [1.35, 0.87, 0.99], [0.79, 8.21, 6.5], [8.29, 3.88, 7.52], [6.56, 6.24, 4.3], [7.78, 9.52, 9.91], [2.84, 2.42, 5.51], [9.66, 1.99, 9.0], [8.7, 8.84, 6.98], [5.19, 8.65, 4.29], [0.77, 4.83, 5.89], [3.07, 8.1, 8.77], [4.18, 5.6, 2.73], [9.05, 6.03, 5.28], [1.18, 6.07, 3.13], [3.19, 6.69, 5.45], [5.86, 2.38, 7.03], [4.81, 5.94, 10.49]], "Hf": [[2.66, 10.1, 4.35], [6.11, 6.65, 7.39], [7.8, 6.16, 10.17], [8.87, 1.26, 1.3], [0.27, 8.2, 9.73], [7.52, 4.09, 2.23], [0.65, 2.74, 3.27], [2.61, 1.16, 8.22], [6.36, 1.51, 9.89], [7.5, 8.86, 2.34], [0.08, 4.36, 0.17], [7.59, 0.83, 4.64]], "O": [[5.53, 4.9, 3.73], [9.66, 7.55, 6.18], [4.6, 2.72, 5.6], [4.55, 7.99, 7.67], [4.75, 1.35, 8.06], [8.79, 4.95, 0.96], [10.3, 9.72, 0.64], [7.82, 8.02, 0.48], [6.45, 9.89, 3.91], [9.04, 2.06, 7.23], [4.77, 5.11, 7.25], [9.46, 3.77, 9.05], [2.77, 3.07, 7.37], [0.25, 5.91, 4.59], [5.96, 6.83, 9.47], [1.97, 2.44, 1.7], [1.25, 7.65, 2.36], [7.2, 10.39, 0.96], [3.35, 9.83, 8.22], [6.96, 3.56, 6.13], [0.81, 4.66, 2.16], [0.63, 9.73, 4.45], [1.52, 3.53, 5.01], [4.94, 7.05, 5.25], [3.37, 6.39, 9.29], [3.88, 4.14, 1.88], [6.84, 2.49, 3.63], [3.81, 8.8, 3.19], [9.6, 4.69, 6.42], [8.88, 8.61, 8.78], [2.47, 1.2, 10.17], [2.85, 5.94, 3.85], [4.78, 1.8, 0.55], [9.22, 8.03, 2.9], [0.21, 0.91, 2.39], [8.49, 0.78, 9.66], [10.28, 6.36, 10.08], [6.85, 2.82, 8.48], [3.97, 6.78, 1.41], [4.39, 9.78, 5.54], [2.67, 1.53, 3.94], [9.26, 2.95, 2.51], [9.98, 1.79, 4.77], [6.85, 8.67, 6.97], [1.41, 7.75, 8.12], [0.62, 1.41, 8.22], [7.67, 5.51, 8.25], [8.76, 10.26, 5.88], [2.24, 8.15, 5.53], [6.41, 0.79, 6.31], [0.1, 9.65, 7.23], [6.25, 10.04, 9.09], [4.45, 4.2, 9.75], [2.21, 5.63, 6.65], [6.23, 7.54, 3.18], [1.98, 0.88, 6.18], [2.29, 8.48, 10.41], [7.38, 6.42, 5.81], [7.38, 2.56, 0.83], [1.97, 4.03, 9.82], [8.1, 5.4, 3.75], [2.03, 9.97, 2.08], [6.32, 5.33, 0.96], [10.43, 2.09, 0.18], [8.7, 10.45, 3.0]], "Ta": [[0.07, 9.37, 2.7], [5.25, 9.86, 7.36], [3.22, 4.77, 8.25], [10.34, 0.9, 6.4], [3.38, 3.01, 0.53]]}}, "density": {"method": "The volume that VASP's r²SCAN+rVV10 gave after the learned potential's quench.", "known_error": "It was 4% from the measured density (root mean square) in 45 oxide glasses and dense films.", "g_per_cm3": 6.59}, "thermal_conductivity": {"method": "Calculated by the harmonic theory of Allen and Feldman, in r²SCAN+rVV10 without spin, by our plane-wave PAW DFT code. That relaxed the cell's atoms again at its volume, to 0.003 eV/Å, and found its force constants by perturbation theory, at 500 eV and Γ. They were interpolated to 4×4×4 wavevectors, with the long-ranged forces of the Born charges. A mode's diffusivity sums its couplings to the others by the heat flux, and we gave that sum's delta function a Gaussian's standard deviation of 1.3 meV, which is four spacings of the lower half of the modes. The modes have Bose–Einstein statistics, and the structure is frozen at every temperature. Anharmonicity, the long free paths of sound waves, any electrons' heat and a film's interfaces are left out.", "known_error": "It usually reads low, and it failed its check on films. For about 55 bulk oxide glasses at room temperature, it gave a median 0.8 of the measured value, and 0.65 to 1.1 for eight in ten. About a quarter of those were measured as diffusivities, which we multiplied by our own heat capacities. For 19 oxide and nitride films the median was 0.8 too, but that range was 0.5 to 1.6, and it predicted the changes between one laboratory's films no better than assuming none. In–Zn and In–Ga–Zn oxides read 0.45 to 0.75, and no oxide of Hf or Zr could be checked. Other temperatures are nearly unchecked, and the cold values can be much lower still, as Si₃N₄'s was at 100 K.", "at_300_k_w_per_m_k": 0.923, "along_x_y_and_z_at_300_k_w_per_m_k": [0.978, 0.848, 0.943], "by_temperature_w_per_m_k": {"100 K": 0.376, "150 K": 0.569, "200 K": 0.722, "250 K": 0.838, "300 K": 0.923, "400 K": 1.03, "500 K": 1.1, "600 K": 1.14}}, "dielectric_response": {"method": "Perturbation theory in r²SCAN+rVV10 by our DFT code, on a shifted 2×2×2 mesh, with the ions' part from the harmonic modes at Γ. One soft mode can dominate that part in a cell.", "known_error": "These weren't themselves checked against measurements. In 356 oxide cells both constants were a median 2% above those of a method in VASP, whose static constant erred by about 25% against measured oxides. That one was 1.6 to 1.8 times too high for five of nine films with much La or Zr, and only 0.4 to 0.6 of the four highest measured constants, those of Nb₂O₅, SrTa₂O₆, LaLuO₃ and a bismuth borate.", "electronic_dielectric_constant": 3.71, "static_dielectric_constant": 14.1, "mean_born_charges_e": {"Al": 2.98, "Hf": 4.84, "O": -2.19, "Ta": 5.59}}, "run_times": ["r²SCAN+rVV10 relaxation, perturbation theory with a field and Allen–Feldman sums in our DFT code (101 atoms): 568 s on 16 vCPUs (AMD EPYC)."]}